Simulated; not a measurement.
{"material": "amorphous Si₅₃Na₂₆Al₂₁ oxide", "family": "silicate glasses and oxynitrides", "design": {"base": "Si", "second": "Al", "second_percent": 21, "third": "Na", "third_percent": 26, "fourth": null, "fourth_percent": 0, "nitrogen": 0}, "nominal_atomic_percent": {"Al": 8.38, "Na": 10.38, "O": 60.08, "Si": 21.16}, "method": "One cell of this glass, which learned potentials quenched from the melt and DFT then relaxed. One cell's values scatter about the glass's. Springs kept the hot anions from pairing. So fast a quench leaves more disorder than a real glass has, and the composition may really crystallise or unmix. VASP then calculated the cells in r²SCAN+rVV10 at one k-point, without spin. A cell counts as relaxed if no force is over 0.15 eV/Å. A learned potential proposes how the ions follow a strain or a field, and directions in which it slides are pinned. That can leave one cell's modulus a fifth too high. The moduli are Voigt's averages, an upper bound. Neighbours are counted within 1.32 times the cation's usual distance to its three nearest anions, and their means are over the cations. The mean bond length averages each kind of bond's median. The formation energy is from the elements' crystals and molecules, whose runs had their own cutoff and k-meshes, with no correction. The electrons' responses are plain r²SCAN's. The spectrum is of independent electrons on a finer mesh, with the empty bands raised by HSE06's shift. Tauc's line is fitted where α is 30,000 to 200,000 per cm, and no gap is given where it ends well below the cells' lowest transitions. The index is at 633 nm, from ε∞ in a finite field, with that spectrum's dispersion.", "check_against_measurements": {"summary": "Against measurements on dense films and bulk glasses of oxides and oxynitrides, this method's mean error, and its root-mean-square error in a change, were: density 1% low and 5% (45 cases); Young's modulus 18% low and 21% (29 cases); index 1% high and 3% (34 cases); dielectric constant κ 3% low and 37% (76 cases); Tauc gap 13% low and 23% (31 cases, and 1 with no value). Over amorphous materials of all sorts, they were 1% high and 2% for 50 bond lengths, and 1% high and 13% for 53 coordination numbers. No formation energy or thermal conductivity was compared.", "properties": {"density": {"bar": "met", "least_change_taken_as_resolved": "12%"}, "Young's modulus": {"bar": "missed, with an error in a change of 21% (23% among films), against a bar of 11% and 64% for predicting no change", "least_change_taken_as_resolved": "26%"}, "refractive index": {"bar": "missed, with an error in a change of 4.1% among films, against a bar of 3.5% and 19% for predicting no change", "least_change_taken_as_resolved": "7%"}, "dielectric constant κ": {"bar": "missed, with an error in a change of 37% (45% among films), against a bar of 15% and 90% for predicting no change", "least_change_taken_as_resolved": "57%"}, "Tauc gap": {"bar": "missed, with an error in a change of 23%, against a bar of 9% and 39% for predicting no change", "least_change_taken_as_resolved": "26%"}, "mean bond length": {"bar": "missed, with an error in a change of 2.7% among films, against a bar of 2% and 22% for predicting no change", "least_change_taken_as_resolved": "4%"}, "mean coordination number": {"bar": "missed, with an error in a change of 13% (15% among films), against a bar of 10% and 69% for predicting no change", "least_change_taken_as_resolved": "17%"}}}, "atoms_in_the_cell": {"Al": 9, "Na": 11, "O": 61, "Si": 21}, "density_g_per_cm3": 2.308, "youngs_modulus_gpa": 57.856, "mean_coordination": 4.341, "mean_bond_length_angstrom": 1.928, "formation_energy_ev_per_atom": -2.925, "bulk_modulus_gpa": 38.341, "shear_modulus_gpa": 23.17, "failures": [], "structure_from_the_learned_potential": {"cubic_cell_side_angstrom": 11.436, "positions_angstrom": {"Al": [[1.656, 6.525, 0.688], [3.605, 7.015, 10.408], [0.448, 1.893, 5.466], [1.098, 11.018, 3.445], [5.161, 5.359, 8.486], [5.152, 9.255, 10.652], [4.778, 6.744, 1.492], [4.641, 0.767, 8.178], [7.225, 1.281, 6.862]], "Na": [[6.108, 8.288, 7.818], [4.488, 11.219, 5.217], [0.874, 9.468, 11.081], [9.331, 8.911, 2.953], [11.353, 1.807, 1.173], [0.633, 7.304, 8.297], [4.402, 4.012, 0.31], [0.394, 10.329, 6.94], [9.416, 0.643, 4.615], [4.261, 9.82, 2.294], [1.361, 0.84, 9.469]], "O": [[1.627, 0.861, 2.358], [0.929, 7.388, 3.967], [11.416, 9.724, 2.839], [2.705, 8.546, 7.106], [1.822, 10.13, 8.982], [8.72, 4.82, 4.451], [4.297, 10.533, 7.828], [7.803, 3.028, 10.039], [4.274, 1.59, 6.714], [1.515, 8.076, 1.497], [9.378, 9.654, 10.664], [11.278, 5.198, 4.813], [6.553, 2.618, 6.02], [8.15, 6.825, 2.789], [6.46, 1.154, 8.567], [3.793, 1.138, 9.656], [8.727, 7.455, 9.583], [0.181, 1.498, 7.175], [8.026, 8.937, 6.643], [4.005, 7.332, 5.076], [8.956, 6.497, 7.212], [10.458, 2.712, 4.744], [6.258, 5.822, 1.176], [8.909, 5.544, 0.726], [8.944, 1.396, 6.927], [5.936, 9.074, 5.047], [6.707, 11.196, 6.227], [5.936, 1.565, 11.107], [4.997, 3.826, 7.761], [7.854, 7.955, 0.575], [9.308, 4.97, 9.275], [5.179, 7.722, 2.876], [3.213, 2.973, 2.849], [6.762, 9.226, 10.004], [4.167, 0.446, 3.11], [10.312, 4.047, 2.51], [8.34, 0.552, 10.458], [9.202, 7.424, 4.907], [4.293, 3.791, 5.154], [2.309, 9.682, 3.556], [3.281, 5.929, 1.092], [10.175, 3.532, 11.381], [4.336, 6.554, 7.491], [11.034, 0.206, 11.134], [4.623, 10.718, 11.402], [1.865, 7.076, 10.452], [1.865, 6.301, 6.222], [10.719, 8.473, 6.923], [0.375, 0.273, 4.835], [4.634, 7.946, 0.222], [6.808, 5.951, 8.62], [3.553, 1.64, 0.747], [10.194, 2.499, 9.055], [8.27, 10.265, 4.276], [0.207, 5.577, 0.867], [4.402, 5.549, 10.016], [1.857, 2.796, 5.137], [4.041, 8.574, 9.397], [6.617, 6.53, 4.857], [2.329, 5.119, 3.943], [10.182, 11.34, 8.691]], "Si": [[8.152, 6.332, 4.332], [7.713, 6.482, 1.276], [10.295, 4.767, 1.043], [1.202, 8.63, 2.965], [8.153, 8.599, 10.545], [7.331, 9.905, 5.475], [8.377, 6.158, 8.672], [10.2, 4.18, 4.156], [5.461, 7.63, 4.448], [3.259, 7.134, 6.489], [3.185, 1.407, 2.364], [5.027, 3.014, 6.384], [9.337, 7.917, 6.475], [10.202, 1.348, 7.908], [4.453, 0.856, 11.102], [9.352, 3.526, 9.958], [7.147, 1.549, 10.044], [9.778, 11.196, 10.291], [2.921, 3.639, 4.303], [3.138, 9.525, 8.356], [1.234, 6.005, 4.729]]}}, "structure_relaxed_by_dft": {"cubic_cell_side_angstrom": 11.404, "positions_angstrom": {"Al": [[1.641, 6.517, 0.688], [3.598, 6.988, 10.382], [0.454, 1.883, 5.464], [1.098, 10.991, 3.452], [5.147, 5.337, 8.468], [5.132, 9.232, 10.614], [4.757, 6.727, 1.495], [4.644, 0.764, 8.133], [7.224, 1.295, 6.83]], "Na": [[6.084, 8.275, 7.796], [4.484, 11.163, 5.188], [0.891, 9.461, 11.043], [9.308, 8.861, 2.935], [11.304, 1.795, 1.19], [0.634, 7.289, 8.297], [4.39, 4.011, 0.362], [0.427, 10.302, 6.906], [9.413, 0.609, 4.579], [4.232, 9.798, 2.251], [1.359, 0.859, 9.442]], "O": [[1.617, 0.871, 2.37], [0.912, 7.371, 3.956], [11.376, 9.711, 2.842], [2.682, 8.524, 7.085], [1.818, 10.119, 8.958], [8.682, 4.797, 4.461], [4.301, 10.494, 7.797], [7.782, 3.031, 10.024], [4.292, 1.574, 6.658], [1.508, 8.074, 1.484], [9.354, 9.624, 10.658], [11.234, 5.179, 4.811], [6.564, 2.644, 5.998], [8.122, 6.791, 2.781], [6.457, 1.156, 8.537], [3.785, 1.146, 9.6], [8.707, 7.442, 9.542], [0.213, 1.492, 7.175], [8.011, 8.922, 6.631], [3.977, 7.304, 5.059], [8.927, 6.476, 7.176], [10.428, 2.687, 4.745], [6.219, 5.783, 1.18], [8.867, 5.511, 0.714], [8.942, 1.377, 6.894], [5.903, 9.052, 5.061], [6.691, 11.184, 6.198], [5.918, 1.551, 11.083], [4.971, 3.807, 7.741], [7.806, 7.919, 0.566], [9.3, 4.96, 9.244], [5.165, 7.716, 2.867], [3.22, 2.979, 2.826], [6.741, 9.213, 9.963], [4.174, 0.451, 3.086], [10.272, 4.027, 2.514], [8.324, 0.552, 10.443], [9.177, 7.413, 4.883], [4.292, 3.799, 5.127], [2.312, 9.659, 3.555], [3.258, 5.921, 1.102], [10.16, 3.513, 11.355], [4.32, 6.534, 7.479], [11.025, 0.206, 11.113], [4.578, 10.687, 11.359], [1.859, 7.052, 10.416], [1.847, 6.274, 6.216], [10.71, 8.449, 6.902], [0.382, 0.258, 4.853], [4.629, 7.922, 0.219], [6.789, 5.928, 8.598], [3.515, 1.641, 0.724], [10.165, 2.484, 9.031], [8.235, 10.218, 4.242], [0.188, 5.585, 0.882], [4.39, 5.519, 9.998], [1.859, 2.784, 5.114], [4.025, 8.54, 9.367], [6.588, 6.512, 4.855], [2.314, 5.112, 3.924], [10.157, 11.294, 8.672]], "Si": [[8.123, 6.312, 4.328], [7.674, 6.448, 1.27], [10.258, 4.749, 1.048], [1.195, 8.615, 2.96], [8.127, 8.577, 10.513], [7.307, 9.882, 5.46], [8.359, 6.138, 8.64], [10.158, 4.155, 4.16], [5.435, 7.615, 4.442], [3.24, 7.109, 6.476], [3.176, 1.411, 2.348], [5.03, 3.015, 6.351], [9.321, 7.9, 6.453], [10.19, 1.332, 7.888], [4.426, 0.861, 11.055], [9.335, 3.517, 9.933], [7.132, 1.546, 10.02], [9.762, 11.161, 10.275], [2.918, 3.638, 4.281], [3.13, 9.5, 8.331], [1.217, 5.99, 4.719]]}}, "run_times": ["melt and quench on the learned potential PET-MAD-S 1.6 (with VASP's single points, to correct its pressure), 6 runs (98 to 102 atoms): 3,934 to 4,317 s each on 4 vCPUs (AMD EPYC).", "r²SCAN+rVV10 relaxation in VASP, 6 runs (98 to 102 atoms): 631 to 2,565 s each on 16 vCPUs (AMD EPYC, Intel Xeon).", "r²SCAN response to a field in VASP, 4 runs (98 to 102 atoms): 1,146 to 2,067 s each on 16 vCPUs (AMD EPYC).", "r²SCAN+rVV10 force constants in VASP, 4 runs (98 to 102 atoms): 949 to 1,215 s each on 16 vCPUs (AMD EPYC, Intel Xeon).", "r²SCAN+rVV10 elastic constants in VASP, 6 runs (98 to 102 atoms): 1,271 to 2,330 s each on 16 vCPUs (AMD EPYC, Intel Xeon).", "HSE06 levels in VASP, 4 runs (98 to 102 atoms): 147 to 251 s each on 16 vCPUs (AMD EPYC, Intel Xeon).", "r²SCAN optical spectrum in VASP, 4 runs (98 to 102 atoms): 290 to 676 s each on 16 vCPUs (AMD EPYC, Intel Xeon).", "r²SCAN response to a field in VASP (again, by damped steps, as the Born charges had missed their sum rule), 2 runs (98 to 102 atoms): 1,814 to 2,909 s each on 16 vCPUs (AMD EPYC)."]}